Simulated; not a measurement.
{"formula": "IrSF", "space_group": "P3m1", "property": "relaxed structure and formation energy", "method": {"name": "r²SCAN+rVV10", "program": "our DFT code", "known_error": "On layered crystals in our tests, it missed measured formation enthalpies by 0.08 eV per atom and volumes by 1.9% on average; but in 131 F-rich crystals, r²SCAN+rVV10, mostly without a U, made every volume smaller than the measured one, by 6% on average. Its competing phases and elements may have used one too. Put on one zero, their energies agreed within 0.13 meV per atom in nine of ten, but about one magnetic run in fifty ended in another state."}, "notes": ["A learned potential took the relaxation's first steps, and DFT finished it. No distortion of lower symmetry was looked for, except any that an order of spins or orbitals brings, so the crystal may be unstable against one.", "The values with spin–orbit coupling rest on a further run, with no atom moved. All the others leave it out. In our tests on six compounds, our DFT code and VASP differed by 0.01 eV per atom on average in the coupling's effect on the formation energy.", "The hull is built from a list of measured and predicted phases of these elements, in the same method. Most of those were relaxed by a learned potential and then loosely by DFT, which in a few left the potential's cell as it was.", "In our tests the cohesive energies of 22 transition metals missed by 0.4 eV per atom on average, and a compound carries its elements' errors in proportion.", "The formation energy is relative to fcc Ir, orthorhombic S₈ and F₂ molecules.", "Our list of phases has no other structure of this formula, so none was compared.", "In our tests on compounds of Rh, Ir, Pd, Pt or Au with oxygen or a halogen, the gap in r²SCAN+rVV10 was typically 30 to 50% narrower than HSE06's, which may itself be too wide.", "With spin–orbit coupling a gap in r²SCAN+rVV10 is usually too narrow, so it needn't be nearer the real one than the gap without."], "values": {"formation_energy_eV_per_atom": -0.979, "energy_above_hull_meV_per_atom": 23, "cohesive_energy_eV_per_atom": 4.83, "band_gap_eV": 1.43, "gap_is_direct": false, "least_direct_gap_eV": 2.24, "density_g_per_cm3": 8.85, "volume_Å3_per_atom": 15.22, "magnetic_order": "none", "formation_energy_with_spin_orbit_eV_per_atom": -0.965, "band_gap_with_spin_orbit_eV": 1.17, "least_direct_gap_with_spin_orbit_eV": 1.74, "dimensions_of_bonding": 2, "is_polar": true, "nearest_neighbours_Å": {"Ir–S": 2.24, "Ir–F": 2.27}, "neighbours": {"Ir": "3 S at 2.24 Å and 3 F at 2.27 Å [IrS₃F₃ octahedron, angles 84 to 97°]", "S": "3 Ir at 2.24 Å", "F": "3 Ir at 2.27 Å"}, "shortest_distances_of_other_pairs_Å": {"Ir–Ir": 3.35}, "lowest_mixture_of_other_formulas": [{"formula": "Ir2S3", "space_group": "Pbcn", "share_of_atoms": 0.463, "formation_energy_eV_per_atom": -0.517, "structure_is_from": "the Materials Project"}, {"formula": "SF6", "space_group": "C2/m", "share_of_atoms": 0.389, "formation_energy_eV_per_atom": -1.961, "structure_is_from": "the Materials Project"}, {"formula": "Ir", "share_of_atoms": 0.148}], "energy_above_that_mixture_meV_per_atom": 23}, "structure": {"cell": {"a": 3.35, "c": 4.697}, "sites": [["Ir", "1a", 0, 0, 0], ["S", "1b", "1/3", "2/3", 0.241], ["F", "1c", "2/3", "1/3", 0.7481]], "relaxed_in": "r²SCAN+rVV10", "before_relaxation": {"source": "a calculated one from the Alexandria database", "space_group": "P3m1", "cell": {"a": 3.367, "c": 5.34}, "sites": [["Ir", "1a", 0, 0, 0], ["S", "1b", "1/3", "2/3", 0.2142], ["F", "1c", "2/3", "1/3", 0.7659]]}}, "notes_on_the_results": {"notes": ["Through its 3 S and 3 F, Ir shares edges with 6 Ir.", "The strongest bonds, judged by their lengths, form layers, and the shortest contact between those is S–F at 3.07 Å.", "No moments survive from a start with parallel spins.", "The band gap is indirect, from Γ to a point near k = (0, 0.41, 0.31). The least direct gap lies at K. Here k is in the reciprocal axes of the conventional cell."]}, "run_times": {"relaxation_and_ground_state": ["The learned potential PET-MAD, first guess at the structure, which DFT may not use (3 atoms): 10 s on 4 vCPUs (AMD EPYC).", "Our DFT code, r²SCAN+rVV10 single point, 2 runs (3 atoms): 5 s (144 k-points) and 6 s (240 k-points, spin-polarised) on 4 vCPUs (AMD EPYC).", "Our DFT code, r²SCAN+rVV10 relaxation, 3 runs (3 atoms): from 7 s (240 k-points, 2 steps) to 10 s (240 k-points, 9 steps) on 4 vCPUs (AMD EPYC), summing to 25 s.", "Our DFT code, r²SCAN+rVV10 single point with band energies, 3 runs (3 atoms, 240 k-points): from 5 s (bands at 28 k-points) to 9 s (bands at 132 k-points) on 4 vCPUs (AMD EPYC), summing to 19 s.", "Our DFT code, r²SCAN+rVV10+SOC single point with band energies, 2 runs (3 atoms, 144 k-points): 7 s (bands at 11 k-points) and 8 s (with a search for the band edges over many further k-points) on 4 vCPUs (AMD EPYC).", "Together these used 5.3 vCPU-minutes."]}}